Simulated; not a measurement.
{"material": "amorphous SiO₂/largely crystalline HfO₂ with an oxide layer of 50% Gd and 50% Sm, at 3.6×10¹⁴ cations/cm²", "family": "thinner and thicker dipole layers between amorphous silica and largely crystalline hafnia", "design": {"dopant": "Sm", "codopant": "Gd", "share": 50, "cations": 4}, "added_cations_1e14_per_cm2": {"Gd": 1.81, "Sm": 1.81}, "method": "Learned potentials made this structure. NEP89 quenched the two films, and PET-MAD relaxed them, and then, with every mass set to 25 u, melted the middle of the stack at 5000 K, held it at 3200 K for 4.5 ps, cooled it to 1400 K in 9 ps and then to 100 K, and relaxed it. r²SCAN in VASP at 420 eV (PAW, Γ point, dipole correction) then relaxed it for up to 12 steps, towards 0.12 eV/Å. Atoms tagged 0 stayed where the potentials put them, and those tagged 2 moved as one body. A threshold shift is the vacuum step of a blank, which is the same stack with a layer of HfO₂, less this stack's. The learned potential is poor for open 4f shells, so it melted Y in place of Gd, and only the DFT relaxation tells the two apart. There Gd is trivalent, with its 4f electrons held in the core, so their levels are left out of the gap. The learned potential is poor for open 4f shells, so it melted Y in place of Sm, and only the DFT relaxation tells the two apart. There Sm is trivalent, with its 4f electrons held in the core, so their levels are left out of the gap. Our DFT code has no PAW file of Eu, Gd or Yb with 4f in the core, so VASP calculated these cells. The undoped ones are our DFT code's. The blank's layer has as many cations as this one. What HSE06 adds to the blank is taken from a blank with eight. No cell was tested for whether bonds still join the silica to the hafnia.", "check_against_measurements": "At this dose the method failed its check. With La, Al and Y, mean shifts from the blank were 0.165 V off, where predicting no shift gives 0.166, though the three came out in the measured order. From the stack with no layer, which wasn't the check's zero, they were 0.05 V off. The measured values were interpolated or scaled from other doses, and the other elements and quantities are unchecked at this one. Measured with Gd alone, in other stacks: about −0.35 V from a cap of unknown dose, though +0.11 V without the gate's silicon overlayer (Caraveo-Frescas et al., Applied Physics Letters, 2012). No measured shift was compared for Sm.", "limits": "There is no silicon channel, gate metal or fixed charge, and the layer was put at the interface by hand. The potentials have no explicit long-range electrostatics. PET-MAD's energies favour large dipoles more than r²SCAN's do, so it probably exaggerates differences between layers. The slab's free faces can set its gap. The melt's height is fixed by an assumed volume for each oxide, which the added thickness mostly repeats.", "note": "This is one small glass. Its step scatters from glass to glass by 0.6 to 1.2 V, depending on the layer, so only the mean of many is a prediction. A state's shares are of its weight inside VASP's PAW spheres, and another division would give other shares.", "caution": "Some of these results are doubtful; see the notes after them.", "zero_of_the_shifts": "The blank only adds HfO₂ to HfO₂, which should shift nothing, yet its vacuum step lies 0.21 ± 0.05 V from that of the stack with no layer, for an unknown cause. So the zero of these shifts is unsure by about that much, and those from the blank were mostly more negative than the measured ones.", "threshold_shift_of_all_cells_V": {"mean": -0.301, "standard_error": 0.076, "cells": 128, "mean_from_the_stack_with_no_layer": -0.088}, "r2SCAN": {"vacuum_step_hafnia_less_silica_eV": -0.863, "slab_gap_eV": 4.422, "highest_filled_state_shares": {"Si": 0.0, "O": 0.94, "Hf": 0.06, "Sm": 0.0, "Gd": 0.0}, "lowest_empty_state_shares": {"Si": 0.0, "O": 0.14, "Hf": 0.83, "Sm": 0.02, "Gd": 0.01}, "threshold_shift_V": -0.83, "largest_force_left_eV_per_angstrom": 0.302, "dopants": {"Gd": {"effective_coordination_number": 5.6, "oxygen_bond_angstrom": 2.281, "share_of_its_oxygens_on_Si": 0.55, "share_of_its_oxygens_on_Hf": 0.55}, "Sm": {"effective_coordination_number": 6.02, "oxygen_bond_angstrom": 2.361, "share_of_its_oxygens_on_Si": 0.21, "share_of_its_oxygens_on_Hf": 1.0}}, "Si_O_Si_bridges": 43, "oxygens_on_one_Si": 10, "O_O_bonds": 0}, "structure_from_the_learned_potentials": {"cell_angstrom": [10.5, 10.5, 28.0], "elements": "Si Si O O O Si O Si Si O O Si O O Si O O O O O O Si O O Si Si Si Si O O O Si O O O O Si O Si O O O O O Si O O O Si O O Si O Si O O Si O O O Si O Si O O O O O Si O Si O Hf O Hf O O O O O O O O O Hf Hf Hf Hf O O O O O O O Hf Hf Hf O O O O O Hf Hf O O O O Hf O Hf O O O Hf O Hf Hf O Hf O O Hf O O O O Hf Hf Hf O Hf O O O O O Hf O Hf O O O Sm O Sm O O O Gd O O Gd", "tags": "1101001110111000010010110100001001100010000000110111110001011111001110111111111111212121212221121122212222212222121221221212122121211121211112221111111111", "positions_angstrom": [[9.953, 6.257, 13.388], [5.593, 7.46, 9.507], [6.332, 1.3, 5.227], [0.526, 6.703, 12.288], [5.314, 8.679, 8.434], [4.929, 1.329, 6.081], [6.597, 9.728, 12.901], [8.836, 3.567, 10.452], [9.691, 6.753, 15.728], [9.841, 3.925, 6.954], [7.676, 3.594, 11.604], [6.716, 8.215, 12.212], [1.566, 3.252, 11.364], [1.359, 10.039, 5.474], [8.41, 9.022, 7.421], [3.289, 8.158, 5.654], [5.456, 6.79, 6.45], [0.295, 10.181, 15.507], [3.045, 9.826, 7.666], [9.927, 9.384, 6.992], [4.411, 6.439, 10.01], [8.284, 3.799, 7.416], [1.779, 0.682, 11.063], [9.121, 7.392, 14.313], [10.483, 0.13, 6.119], [0.849, 8.268, 11.744], [7.74, 1.018, 6.001], [6.879, 6.454, 7.145], [4.402, 2.863, 6.161], [0.426, 1.409, 6.989], [8.203, 7.925, 11.606], [3.821, 6.833, 6.433], [3.861, 0.31, 5.39], [6.604, 3.817, 14.151], [0.436, 1.527, 13.097], [8.003, 7.577, 6.816], [0.567, 2.962, 7.38], [3.082, 6.84, 7.911], [0.721, 1.846, 11.553], [7.867, 2.301, 6.988], [8.279, 9.181, 9.013], [9.19, 0.723, 5.248], [6.716, 6.516, 8.764], [3.444, 5.372, 5.806], [4.472, 10.071, 8.44], [1.948, 3.514, 6.806], [5.096, 9.344, 14.978], [4.048, 10.387, 9.988], [2.856, 9.693, 6.036], [9.987, 4.742, 10.527], [9.733, 2.233, 10.898], [3.328, 5.746, 9.054], [5.848, 8.264, 10.864], [7.933, 3.72, 13.219], [8.104, 3.951, 9.007], [0.556, 2.949, 8.998], [3.469, 4.04, 6.756], [2.414, 8.622, 11.338], [7.447, 10.14, 6.783], [0.418, 9.183, 12.953], [5.246, 10.322, 13.65], [3.966, 10.364, 12.622], [0.934, 4.116, 10.135], [5.59, 1.301, 14.218], [3.98, 4.497, 8.261], [5.157, 0.792, 7.614], [1.953, 5.297, 9.751], [8.847, 10.37, 11.339], [3.037, 10.142, 11.245], [7.414, 4.981, 6.72], [8.935, 9.025, 10.52], [10.446, 8.42, 10.388], [9.442, 9.682, 16.971], [7.962, 2.996, 17.003], [5.874, 9.287, 17.097], [5.886, 8.242, 18.997], [0.337, 2.567, 16.977], [5.528, 7.166, 16.61], [6.093, 7.209, 13.296], [3.894, 9.015, 17.482], [9.373, 5.48, 18.985], [9.459, 2.844, 19.142], [2.393, 9.674, 22.764], [5.95, 2.811, 19.147], [2.391, 2.989, 21.239], [2.241, 5.504, 15.735], [5.89, 8.238, 21.245], [0.78, 1.555, 18.655], [4.141, 6.835, 20.759], [9.234, 0.494, 18.408], [9.392, 9.67, 22.769], [7.64, 9.357, 20.952], [2.39, 1.613, 22.711], [1.23, 10.28, 17.897], [8.283, 0.279, 15.508], [4.143, 0.324, 22.336], [2.248, 9.482, 16.304], [7.625, 1.764, 18.653], [2.391, 6.864, 22.714], [0.641, 9.357, 20.949], [0.644, 6.836, 20.758], [0.008, 7.789, 16.693], [0.641, 4.107, 20.946], [5.891, 2.99, 21.239], [7.642, 0.323, 22.337], [2.389, 4.422, 22.765], [7.639, 6.837, 20.758], [0.79, 5.347, 17.269], [4.14, 1.586, 20.755], [7.642, 5.573, 22.338], [0.644, 1.585, 20.753], [9.391, 2.989, 21.239], [9.454, 8.155, 19.058], [5.892, 4.418, 22.768], [6.488, 0.7, 17.328], [4.141, 5.573, 22.34], [7.642, 1.585, 20.754], [4.782, 7.222, 14.816], [0.642, 5.573, 22.337], [9.392, 6.86, 22.712], [9.636, 4.154, 17.53], [4.142, 4.108, 20.951], [2.287, 7.581, 19.038], [9.391, 8.239, 21.243], [2.468, 2.784, 18.972], [4.144, 9.36, 20.948], [9.391, 1.609, 22.708], [5.51, 5.452, 18.73], [2.392, 8.24, 21.242], [4.388, 3.764, 18.264], [0.642, 0.324, 22.335], [0.325, 5.863, 14.806], [4.189, 7.054, 18.482], [4.007, 5.436, 14.575], [5.891, 9.667, 22.773], [5.006, 3.096, 16.519], [9.392, 4.42, 22.766], [3.358, 5.43, 17.429], [7.167, 1.932, 15.468], [2.883, 0.591, 15.49], [0.408, 6.846, 18.704], [5.892, 1.608, 22.706], [7.642, 4.108, 20.949], [5.888, 6.859, 22.714], [4.411, 3.299, 14.522], [7.765, 8.53, 16.978], [7.506, 6.698, 18.45], [8.536, 2.361, 13.949], [8.668, 5.764, 16.478], [2.277, 3.637, 15.045], [9.306, 10.469, 13.429], [2.762, 7.584, 15.392], [8.993, 4.98, 13.238], [1.149, 1.768, 15.106]]}, "structure_after_r2SCAN": {"cell_angstrom": [10.5, 10.5, 28.0], "elements": "Si Si O O O Si O Si Si O O Si O O Si O O O O O O Si O O Si Si Si Si O O O Si O O O O Si O Si O O O O O Si O O O Si O O Si O Si O O Si O O O Si O Si O O O O O Si O Si O Hf O Hf O O O O O O O O O Hf Hf Hf Hf O O O O O O O Hf Hf Hf O O O O O Hf Hf O O O O Hf O Hf O O O Hf O Hf Hf O Hf O O Hf O O O O Hf Hf Hf O Hf O O O O O Hf O Hf O O O Sm O Sm O O O Gd O O Gd", "tags": "1101001110111000010010110100001001100010000000110111110001011111001110111111111111212121212221121122212222212222121221221212122121211121211112221111111111", "positions_angstrom": [[9.769, 6.804, 13.251], [5.609, 7.469, 9.511], [6.332, 1.3, 5.227], [0.47, 6.885, 12.172], [5.314, 8.679, 8.434], [4.929, 1.329, 6.081], [6.562, 9.989, 12.8], [8.801, 3.695, 10.46], [9.501, 7.288, 15.624], [9.841, 3.925, 6.954], [7.702, 3.843, 11.645], [6.693, 8.423, 12.232], [1.442, 3.25, 11.403], [1.359, 10.039, 5.474], [8.41, 9.022, 7.421], [3.289, 8.158, 5.654], [5.456, 6.79, 6.45], [0.163, 10.559, 15.435], [3.045, 9.826, 7.666], [9.927, 9.384, 6.992], [4.422, 6.459, 10.016], [8.284, 3.799, 7.416], [1.696, 0.742, 10.987], [8.992, 8.014, 14.204], [10.483, 0.13, 6.119], [0.921, 8.411, 11.659], [7.74, 1.018, 6.001], [6.879, 6.454, 7.145], [4.402, 2.863, 6.161], [0.426, 1.409, 6.989], [8.246, 8.157, 11.704], [3.821, 6.833, 6.433], [3.861, 0.31, 5.39], [6.454, 4.103, 14.036], [0.163, 1.501, 12.977], [8.003, 7.577, 6.816], [0.567, 2.962, 7.38], [3.082, 6.84, 7.911], [0.552, 1.84, 11.472], [7.867, 2.301, 6.988], [8.279, 9.181, 9.013], [9.19, 0.723, 5.248], [6.716, 6.516, 8.764], [3.444, 5.372, 5.806], [4.472, 10.071, 8.44], [1.948, 3.514, 6.806], [4.96, 9.776, 14.883], [4.058, 10.491, 9.951], [2.856, 9.693, 6.036], [9.992, 4.833, 10.48], [9.618, 2.322, 10.791], [3.341, 5.75, 9.063], [5.916, 8.296, 10.84], [7.861, 4.251, 13.225], [8.104, 3.951, 9.007], [0.556, 2.949, 8.998], [3.469, 4.04, 6.756], [2.483, 8.743, 11.265], [7.447, 10.14, 6.783], [0.544, 9.285, 12.92], [5.237, 10.675, 13.538], [3.94, 10.64, 12.532], [0.915, 4.129, 10.136], [5.615, 1.646, 14.092], [3.98, 4.497, 8.261], [5.157, 0.792, 7.614], [1.994, 5.271, 9.788], [8.956, 10.53, 11.258], [3.022, 10.301, 11.189], [7.414, 4.981, 6.72], [8.98, 9.163, 10.485], [10.49, 8.576, 10.323], [9.271, 10.227, 16.984], [7.71, 3.615, 16.888], [5.647, 9.915, 16.99], [5.611, 8.952, 18.88], [0.077, 3.226, 16.897], [5.309, 7.751, 16.6], [6.002, 7.531, 13.368], [3.67, 9.688, 17.311], [9.151, 6.154, 18.848], [9.165, 3.529, 19.025], [2.135, 10.388, 22.621], [5.719, 3.487, 19.016], [2.133, 3.704, 21.096], [2.015, 6.043, 15.631], [5.632, 8.952, 21.101], [0.527, 2.209, 18.538], [3.883, 7.549, 20.615], [9.051, 1.176, 18.288], [9.134, 10.384, 22.626], [7.382, 10.071, 20.809], [2.132, 2.328, 22.568], [1.13, 11.035, 17.707], [8.304, 0.868, 15.379], [3.885, 1.038, 22.193], [2.119, 10.209, 16.079], [7.372, 2.428, 18.521], [2.133, 7.578, 22.571], [0.383, 10.071, 20.806], [0.386, 7.55, 20.614], [-0.263, 8.325, 16.619], [0.383, 4.821, 20.803], [5.633, 3.704, 21.096], [7.384, 1.037, 22.194], [2.131, 5.136, 22.622], [7.382, 7.551, 20.615], [0.53, 5.968, 17.133], [3.882, 2.3, 20.612], [7.384, 6.288, 22.194], [0.386, 2.299, 20.61], [9.133, 3.703, 21.095], [9.299, 8.898, 18.891], [5.634, 5.132, 22.625], [6.341, 1.308, 17.144], [3.883, 6.288, 22.196], [7.384, 2.299, 20.611], [4.588, 7.641, 14.808], [0.384, 6.287, 22.193], [9.134, 7.574, 22.568], [9.376, 4.787, 17.415], [3.884, 4.822, 20.808], [2.03, 8.281, 18.901], [9.133, 8.953, 21.1], [2.173, 3.51, 18.898], [3.886, 10.074, 20.804], [9.133, 2.323, 22.564], [5.192, 6.119, 18.694], [2.134, 8.954, 21.098], [4.057, 4.421, 18.259], [0.384, 1.038, 22.192], [0.095, 6.401, 14.689], [3.91, 7.719, 18.371], [3.84, 5.846, 14.635], [5.633, 10.382, 22.63], [4.535, 3.659, 16.55], [9.134, 5.134, 22.623], [3.06, 6.072, 17.382], [7.152, 2.459, 15.319], [2.606, 1.365, 15.204], [0.183, 7.481, 18.573], [5.634, 2.322, 22.563], [7.384, 4.822, 20.806], [5.63, 7.573, 22.571], [4.018, 3.523, 14.511], [7.543, 9.194, 16.84], [7.19, 7.276, 18.29], [8.75, 3.217, 14.167], [8.408, 6.319, 16.29], [1.863, 4.207, 14.868], [9.224, 10.319, 13.442], [2.602, 8.116, 15.29], [8.645, 5.68, 13.099], [0.579, 2.402, 14.904]]}, "notes_on_the_results": {"known_limit": "Where our DFT code holds a lanthanide's 4f shell in the core, it uses pslibrary's PAW files with an added f projector. That projector was set by agreement with VASP, so a repeat in VASP isn't wholly independent. "}, "run_times": ["melt and quench of 2 cells with the learned potential PET-MAD, 64 runs (154 atoms): 2,703 to 4,880 s each on 4 vCPUs (AMD EPYC).", "r²SCAN relaxation in VASP, 128 runs (154 atoms): 825 to 3,685 s each on 16 vCPUs (AMD EPYC, Intel Xeon).", "HSE06 single point in VASP, 4 runs (154 atoms): 1,452 to 1,565 s each on 16 vCPUs (AMD EPYC)."]}